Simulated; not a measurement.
{"formula": "Ba2CaPd3O6", "space_group": "Fmmm", "property": "vacancy", "of": {"defect": "Ca vacancy", "charge": 0}, "method": {"name": "r²SCAN supercell, relaxed in a fixed cell", "program": "dft", "known_error": "In 25 pure metals the vacancy's energy was 0.3 eV from the measured one on average and up to 1.1 eV off, and five vacancies other than O's in compounds with a gap were 0.2 to 1.1 eV too low; no alloy or metallic compound was checked, and of magnetic compounds only two oxides, whose O vacancies were 0.3 and 0.9 eV too high."}, "notes": ["It is in a supercell of 96 atoms that repeats every 11.5 Å.", "In the compound the chemical potential of Ca is at most its element's, and wherever it is lower, the vacancy costs less by as much.", "Only the neutral defect was calculated, though in a crystal with a gap a charged one may cost less.", "The remaining notes are on the crystal's structure and ground state.", "In our tests on compounds of Rh, Ir, Pd, Pt or Au with oxygen or a halogen, the gap in r²SCAN was typically 30 to 50% narrower than HSE06's, which may itself be too wide."], "caution": "Some of these results are doubtful; see the notes after them.", "structure": {"cell": {"a": 8.768, "b": 11.472, "c": 15.015}, "sites": [["Ba", "8f", 0.25, 0.25, 0.25], ["Ba", "8h", 0, 0.2319, 0], ["Ca", "8i", 0, 0, 0.3291], ["Pd", "8g", 0.3257, 0, 0], ["Pd", "16n", 0.1584, 0, 0.1516], ["O", "16m", 0, 0.1175, 0.1947], ["O", "32p", 0.1875, 0.1171, 0.3986]], "relaxed_in": "r²SCAN", "starting_structure": "a measured one from the Crystallography Open Database"}, "values": {"formation_energy_with_its_atom_put_in_its_element_eV": 6.9, "the_same_with_no_atom_moved_eV": 7.71, "element_as": "fcc Ca (space group Fm-3m)", "change_of_net_moment_muB": 2.0}, "ground_state": {"method": "r²SCAN", "program": "dft", "energy_above_hull_meV_per_atom": 0, "magnetic_order": "none"}, "notes_on_the_results": {"notes": ["Relaxing moves the nearest atoms: 6 O by 0.17 to 0.30 Å outwards.", "The crystal's gap in r²SCAN is 1.71 eV, and the vacancy leaves 2.0 empty states about 0.1 eV above the valence band.", "Many real oxides, nitrides and halides trap a hole on one or two anions beside a cation's vacancy, and a functional without exact exchange tends to spread it. So such a vacancy's empty levels may lie much deeper in the gap, and nothing here shows that it is a shallow acceptor.", "A learned potential (PET-OMat) gave DFT its first guess, and found no other low minimum by pushing the atoms around this vacancy. From the undistorted crystal, DFT reached the same energy. Four further starting structures for DFT had a new bond between two of the vacancy's anions. Those gave no clearly lower form. Also relaxed: the same site from a starting structure with bonded anions, 2.62 eV higher (its largest move is O's 0.99 Å and its shortest new contact is O–O at 1.41 Å); the same site from a starting structure with bonded anions, 3.36 eV higher (its largest move is O's 1.03 Å and its shortest new contact is O–O at 1.41 Å)."]}, "run_times": {"this_property": ["The learned potential PET-OMat, relaxations of a supercell with a vacancy (95 atoms, 1 defect position): 55 s on 16 vCPUs (AMD EPYC).", "r²SCAN relaxation in a fixed cell, 11 runs (4 k-points): from 34 s (95 atoms, 7 steps) to 2.1 min (95 atoms, 11 steps) on 16 vCPUs, summing to 11 min.", "r²SCAN single point, 22 runs (95 atoms, spin-polarised): from 27 s to 4.2 min (both of those: 4 k-points) on 16 vCPUs, summing to 26 min.", "r²SCAN single point, 2 runs (24 atoms): 13 s (16 k-points) and 24 s (64 k-points) on 4 vCPUs (Intel Xeon).", "Together these used 10 vCPU-hours.", "Its runs, timed or not, include those on the perfect crystal, but not any shared ones behind its element's energy."]}}